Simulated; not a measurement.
{"property": "XPS core-level shifts at a defect", "host": "Hf₀.₅Zr₀.₅O₂ in hafnia's polar orthorhombic form, with Hf and Zr in alternate (001) planes", "formula": "HfZrO4", "space_group": "Pc", "defect": "a vacancy of O next to a vacancy of Zr", "symbol": "v_O–v_Zr(-2)", "charge": -2, "series": ["Core-level shifts of the host's atoms around native defects in Hf₀.₅Zr₀.₅O₂ in hafnia's polar orthorhombic form, with Hf and Zr in alternate (001) planes"], "method": "Every value is calculated by DFT, and not measured, in the plane-wave PAW program VASP 6.6.1. The cell has 144 sites, on a lattice from r²SCAN in our DFT code, with one mean-value k-point, a cutoff of 410 eV and the PAW files Hf_sv_GW, O and Zr_sv. The start is the lowest state of this charge in an earlier search of many sites, shapes and spins, in r²SCAN and HSE06. Its relaxation is in the meta-GGA r²SCAN, as a closed shell. That state's bonds, charges and core levels are used to choose at most three atoms, within 5.5 Å of the defect. On that structure, r²SCAN, the screened hybrid HSE06 and the GGA PBEsol give each one's binding energy as the difference of two total energies (ΔSCF), without and with a whole core hole. Its electron leaves the cell, the valence electrons relax, and the atoms and the other core electrons are held. The hole has no spin, and there is no spin–orbit coupling. Such an energy holds a constant of the PAW file, so only its shift is given, from a reference in the same supercell. Our own code aligns each cell with the perfect one by its far atoms' core levels, and takes out the potential of a charged defect's images, as Kumagai and Oba's point charges (Phys. Rev. B 89, 195205) in the crystal's calculated static permittivity. Bader charges are from critic2, with the smooth valence density summed in the whole density's basins, so they can differ from all-electron ones. The warm-ups start from neutral atoms' density, which in a charged cell draws a harmless warning from VASP's mixer (BRMIX).", "definitions": "A positive shift is to a higher binding energy. It's that between two peaks of one sample, with one Fermi level, in the limit of few defects. A defect that moves the Fermi level also moves all the peaks together, which isn't counted. A charged defect's own potential is counted, with no screening by free carriers or by a nearby defect of the other sign. The initial-state part is from the Kohn–Sham core level in the ground state, and the screening part is the rest, which is negative where the electrons screen the hole better than at the reference. The final state is the one that an SCF with a closed shell reached, and there are no satellites, widths or intensities. Few atoms lie beside a dilute defect, so a shift doesn't show that its peak could be seen. A small v is a vacancy.", "lab_check": "This method missed its lab check, whose mark was a mean miss of 25%. On 36 shifts of a host's atom with one or two known bonds changed, r²SCAN's mean miss was 0.63 eV, or 56% of the measured shifts' mean size (59% in HSE06 and 52% in PBEsol). Of the 34 that were measured at 0.3 eV or more, it gave 33 the right sign and 1 almost no shift, but it gave the smaller shift of Si–H in silicon the wrong sign. All are lines of O, C, Si, Ge or As, so no metal's line was checked, and none was measured at a lone defect in a bulk crystal. They are of the same bond at a surface, at an interface or in a film, where its strain, screening and charge differ. Our shift was too large in 13 of the 14 where our defect was charged (mostly O–H), and too small in 15 of the 22 where it was neutral. On 6 shifts between two forms of a guest, mostly in heavily doped or implanted samples, r²SCAN's mean miss was 2.55 eV (89%), with every sign right. Most of that miss is from two shifts in SiO₂ between forms of opposite charge, which it made about 2.5 times too large.", "known_error": "In our tests in r²SCAN, a cell about twice as large moved 35 shifts at 16 charged defects by a mean 0.02 eV (1.5% of their mean size) and at most 0.08, and 12 shifts at 6 neutral ones by a mean 0.04 eV (6%) and at most 0.15, at a deep defect in silicon. A cutoff of 600 eV with harder PAW files for the light elements moved 20 shifts by a mean 0.01 eV (0.7%). Like atoms' core levels in the perfect cells differ by up to 0.04 eV, and mostly by under 0.01, so a shift of under 0.1 eV means little. Searching 61 defects again, with three times the random moves, found a lower state at 7 of their 183 stable charges (4%).", "notes": ["In our tests on a few gas molecules, this PAW file for Hf, with its frozen core, made Hf 4f shifts from the HfO₂ molecule's line about 0.3 eV (19%) larger than all-electron ΔSCF's in PySCF."], "lines": [{"line": "Hf 4f", "atom": "Hf4", "which": "the Hf whose bonds the defect changes most, or one of several such, which is on or near a site of its own, 2.3 Å from the nearest part of the defect", "neighbours_in_r²SCAN": "6 O at 2.00 to 2.16 Å", "Bader_charge_in_r²SCAN_e": 2.61, "against": "the line of Hf in the perfect crystal", "shift_eV": {"r²SCAN": -0.05, "HSE06": -0.01, "PBEsol": -0.04}, "agreement_between_methods": "The three methods agree that it's within 0.1 eV of zero. They span 0.04 eV.", "parts_in_r²SCAN_eV": {"initial_state": -0.04, "screening": -0.01}, "alignment_and_images_included_in_r²SCAN_eV": -0.5, "reference_sites_in_r²SCAN": [{"neighbours": "7 O at 2.04 to 2.25 Å", "Bader_charge_e": 2.66}]}, {"line": "O 1s", "atom": "O3", "which": "the O whose bonds the defect changes most, or one of several such, which is on or near a site of its own, 2.3 Å from the nearest part of the defect", "neighbours_in_r²SCAN": "2 Hf at 2.06 to 2.08 Å and 1 Zr at 2.12 Å", "Bader_charge_in_r²SCAN_e": -1.26, "against": "the line of O on the same kind of site in the perfect crystal", "shift_eV": {"r²SCAN": -1.12, "HSE06": -1.18, "PBEsol": -1.07}, "shift_from_the_mean_line_of_all_its_sites_eV": {"r²SCAN": -0.9, "HSE06": -0.94, "PBEsol": -0.84}, "agreement_between_methods": "The three methods agree on the sign. They span 0.11 eV, or 10% of their mean size.", "parts_in_r²SCAN_eV": {"initial_state": -1.08, "screening": -0.04}, "alignment_and_images_included_in_r²SCAN_eV": -0.5, "reference_sites_in_r²SCAN": [{"share": 0.25, "neighbours": "2 Hf at 2.12 to 2.24 Å and 2 Zr at 2.15 to 2.26 Å", "Bader_charge_e": -1.34, "shift_from_the_mean_eV": 0.21}, {"is_this_atom's": true, "share": 0.25, "neighbours": "2 Hf at 2.13 to 2.25 Å and 2 Zr at 2.13 to 2.26 Å", "Bader_charge_e": -1.34, "shift_from_the_mean_eV": 0.23}, {"share": 0.25, "neighbours": "2 Hf at 2.04 to 2.13 Å and 1 Zr at 2.17 Å", "Bader_charge_e": -1.32, "shift_from_the_mean_eV": -0.22}, {"share": 0.25, "neighbours": "2 Zr at 2.04 to 2.16 Å and 1 Hf at 2.13 Å", "Bader_charge_e": -1.32, "shift_from_the_mean_eV": -0.22}]}, {"line": "Zr 3d", "atom": "Zr5", "which": "the Zr whose bonds the defect changes most, or one of several such, which is on or near a site of its own, 2.4 Å from the nearest part of the defect", "neighbours_in_r²SCAN": "6 O at 2.00 to 2.26 Å", "Bader_charge_in_r²SCAN_e": 2.62, "against": "the line of Zr in the perfect crystal", "shift_eV": {"r²SCAN": -0.21, "HSE06": -0.19, "PBEsol": -0.21}, "agreement_between_methods": "The three methods agree on the sign. They span 0.02 eV, or 10% of their mean size.", "parts_in_r²SCAN_eV": {"initial_state": -0.22, "screening": 0.01}, "alignment_and_images_included_in_r²SCAN_eV": -0.5, "reference_sites_in_r²SCAN": [{"neighbours": "7 O at 2.04 to 2.26 Å", "Bader_charge_e": 2.67}]}], "structure_in_r²SCAN": {"shape": "A 7-fold site of Zr is empty. A 3-fold site of O is empty. The two empty sites are 2.03 Å apart. The empty site of O is of kind 4 of 4, which has 2 Zr at 2.04 to 2.16 Å and 1 Hf at 2.13 Å in the perfect crystal.", "largest_force_eV_per_Å": 0.03, "triplet_above_the_closed_shell_at_this_structure_and_k_point_eV": 4.42, "nearest_and_most_shifted_atoms": {"columns": "atom, x, y and z (Å from the defect's middle), Bader charge (e), and initial-state shift (eV; Hf 4f, O 1s and Zr 3d) from its own site in the perfect crystal, or for one of the defect's own atoms from its reference", "rows": ["O1 1.165 -2.840 -0.886 -1.37 +0.15", "O2 -2.188 -0.260 -0.490 -1.25 -0.80", "O3 1.097 1.901 1.690 -1.26 -1.08", "Hf4 -0.153 -1.907 -2.327 +2.61 -0.04", "Zr5 2.384 -1.842 0.501 +2.62 -0.22", "O6 -1.652 2.401 -1.017 -1.29 -1.05", "O7 -1.728 2.332 1.752 -1.27 -0.93", "O8 1.272 1.978 -1.032 -1.27 -0.85", "O9 -1.003 -0.165 2.579 -1.24 -1.01", "O10 2.944 -0.141 -0.387 -1.33 -0.09", "O11 1.587 -0.815 -2.864 -1.34 -0.22", "O12 -1.407 -2.839 -0.936 -1.35 -0.09", "O13 1.623 -0.838 2.171 -1.32 -0.13", "O14 -0.986 -0.189 -2.939 -1.32 -0.24", "O15 1.012 -3.227 1.637 -1.36 -0.19", "Hf16 2.522 0.882 -2.204 +2.64 -0.43", "Hf17 -2.659 0.881 2.897 +2.63 -0.65", "Zr18 -3.035 -1.775 0.369 +2.63 -0.60"]}, "primitive_cell_Å": ["0.0000 5.0511 0.0000", "-0.0077 0.0000 5.0781", "5.2654 0.0000 -0.0080"], "supercell_matrix": [[-2, 1, -1], [1, -2, -1], [-1, -2, 1]], "nearest_image_Å": 12.5}, "run_times": ["r²SCAN relaxation in VASP, with core levels and a triplet's single point (142 atoms): 873 s on 16 vCPUs (AMD EPYC).", "r²SCAN relaxation of the perfect cell in VASP, with core levels (144 atoms): 748 s on 16 vCPUs (AMD EPYC).", "r²SCAN single point in VASP, and its Bader charges in critic2, 2 runs (142 to 144 atoms): 243 to 321 s each on 16 vCPUs (AMD EPYC).", "r²SCAN single points without a core hole and with each, in VASP, from a semilocal warm-up, 4 runs (142 to 144 atoms): 438 to 1,071 s each on 16 vCPUs (AMD EPYC, Intel Xeon).", "HSE06 single point without a core hole, in VASP, from a semilocal warm-up, 2 runs (142 to 144 atoms): 814 to 1,276 s each on 16 vCPUs (AMD EPYC, Intel Xeon).", "HSE06 single point with a core hole, in VASP, from a semilocal warm-up, 9 runs (142 to 144 atoms): 953 to 1,617 s each on 16 vCPUs (AMD EPYC, Intel Xeon).", "PBEsol single points without a core hole and with each, in VASP, from a semilocal warm-up, 4 runs (142 to 144 atoms): 208 to 1,079 s each on 16 vCPUs (AMD EPYC).", "PBEsol single point without a core hole, in VASP, from a semilocal warm-up (144 atoms): 122 s on 16 vCPUs (AMD EPYC)."]}